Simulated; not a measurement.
{"formula": "PbNb3S6", "space_group": "P6_3/mcm", "property": "vacancy", "of": {"defect": "Nb vacancy", "site": ["Nb", "4c", "1/3", "2/3", 0.25], "charge": 0}, "method": {"name": "r²SCAN supercell, relaxed in a fixed cell", "program": "dft", "known_error": "In 25 pure metals the vacancy's energy was 0.3 eV from the measured one on average and up to 1.1 eV off; no alloy or metallic compound was checked, and of magnetic compounds only two oxides, whose O vacancies were 0.3 and 0.9 eV too high."}, "notes": ["It is in a supercell of 60 atoms that repeats every 10.1 Å.", "In the compound the chemical potential of Nb is at most its element's, and wherever it is lower, the vacancy costs less by as much.", "An element's sites are numbered in the order in which the structure lists them.", "The values leave out spin–orbit coupling."], "values": {"formation_energy_with_its_atom_put_in_its_element_eV": 5.26, "the_same_with_no_atom_moved_eV": 5.67, "element_as": "bcc Nb (space group Im-3m)", "change_of_net_moment_muB": 0.0}, "structure": {"cell": {"a": 5.842, "c": 14.881}, "sites": [["Pb", "2b", 0, 0, 0], ["Nb", "2a", 0, 0, 0.25], ["Nb", "4c", "1/3", "2/3", 0.25], ["S", "12k", 0.3359, 0, 0.1462]], "relaxed_in": "r²SCAN", "starting_structure": "a calculated one from the Materials Project"}, "ground_state": {"method": "r²SCAN", "program": "dft", "energy_above_hull_meV_per_atom": 0, "magnetic_order": "none"}, "notes_on_the_results": {"notes": ["Of the sites that DFT relaxed, the cheapest is Nb2.", "Relaxing moves the nearest atoms: 6 S by 0.04 Å outwards.", "A learned potential (PET-OMat) gave DFT its first guesses, and found no other low minimum by pushing the atoms around this vacancy. Also relaxed: Nb1 from a pushed guess, 0.19 eV higher (its largest move is S's 0.59 Å); Nb1 from its first guess, 0.25 eV higher (its largest move is Pb's 0.44 Å). That comparison is only on the relaxation's coarser k-points."]}, "run_times": {"this_property": ["The learned potential PET-OMat, relaxations of a supercell with a vacancy (59 atoms, 2 defect positions): 26 s on 16 vCPUs (Intel Xeon).", "r²SCAN relaxation in a fixed cell, 5 runs (18 k-points): from 41 s (59 atoms, 5 steps) to 2.2 min (59 atoms, 6 steps) on 16 vCPUs (Intel Xeon), summing to 5.6 min.", "r²SCAN single point, 12 runs: from 16 s (20 atoms, 432 k-points) to 2.3 min (59 atoms, 18 k-points, spin-polarised) on 16 vCPUs, summing to 13 min.", "r²SCAN single point (20 atoms, 54 k-points): 15 s on 4 vCPUs (Intel Xeon).", "Together these used 5.1 vCPU-hours.", "Its runs, timed or not, include those on the perfect crystal, but not any shared ones behind its element's energy."]}}